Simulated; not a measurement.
{"film": "amorphous In–Sn oxide (In:Sn = 9:1)", "defect": "one added H", "series": "Added H atoms in amorphous In–Sn oxide (In:Sn = 9:1), from site to site", "method": "Plane-wave PAW DFT in our DFT code, at the one k-point (¼, ¼, ¼) and at the film's own fixed lattice. r²SCAN found the structures, with the middle of a smooth cutoff at 330 eV in the searches and then at 540 eV. HSE06, DD-PBE0 and HISS are single points at those structures, at 510 eV. DD-PBE0 has 1/ε∞ = 0.242 of exact exchange, by the film's calculated ε∞, and HISS is a double range-separated hybrid. An even number of electrons was relaxed without spin, and then tested for a lower magnetic state in r²SCAN, but in the hybrids only at saddles with a narrow gap. \"HSE06, relaxed\" is no single point, but has each structure converged again in HSE06. At each charge DFT relaxed starting structures about the site, and for a full shell that stayed there a learned potential proposed more. The lowest form at the site was taken, which needn't be the lowest in the cell. Where hops were searched, it then settled, step by step, into any lower minimum that it reaches with its electrons kept, either over less than 0.2 eV or, if that minimum is no hop away, by a way no higher than its lowest hop. Values are for the settled form unless they say otherwise. H was searched throughout one sphere, of radius 3.5 Å about an O, so its forms lie at different places. At +1 it's a hydroxyl. At −1 it was searched as H⁻ on metal, and separately as a hydroxyl beside two electrons that metals trap within 4.2 Å of the H, and a level takes the lower of those in each method unless it says otherwise. That second search mostly began by drawing two metals together as the O between them made way, or by making room for a lone pair on any Sn, Sb or Ge. It had no learned potential, hops or settling, so how fast its form arises is unknown, and charge 0 wasn't started from it. A formation energy has the Fermi level at the conduction edge, counts O from ½O₂ and H from ½H₂ at rest, and has Kumagai and Oba's correction for a charge's images. A level (q/q′) is the Fermi level at which those charges tie. Levels are counted from the same method's conduction edge in the perfect cell, with its atoms at rest, so a negative one is in the gap and a positive one in the band. That edge is at Γ, from a 2×2×2 mesh. Electrons that spread over more than a quarter of the atoms are the band's, and give no value. Atoms' shares and charges, lengths and harmonic wavenumbers are r²SCAN's. A free energy adds the ideal gas and three modes for each atom that comes or goes, and no other change in the film's vibrations or edges. To see whether the glass itself had relaxed, each full shell's form was undone, with any missing O put back in the best of up to 25 holes. A form one hop away wasn't, and may include such a gain. It's the end of one of the lowest few hops, and others may end lower. A metal counts as bonded to O and to H within 2.65 and 2.45 Å for In and 2.6 and 2.35 Å for Sn. A bond to O is broken or made if it passes that by 0.15 Å on both sides. Coordinates are in Å from the O, the vacant site, the H or the middle of two H.", "film's_making": "The film is modelled by 6 cubic and periodic cells of 153 atoms, with no surface and no hydrogen of their own. They're fully oxidised (In at +3, Sn at +4), so no cation dopes them, and they have no carriers. A learned potential cooled each from a melt, at 30 K/ps from 1,900 to 700 K, at no pressure. Its cations began mixed at random, and cells so small can't show whether they would separate. 6 more of this film's cells were dropped for beginning to crystallise. r²SCAN relaxed the cells to zero pressure, though a cube keeps a shear stress, mostly of 1 to 2 GPa, and aged them: it put a vacancy (neutral, and +2) or a proton at each O, or a hydride beside each metal atom, relaxed, undid that and relaxed again, and kept forms that were over 0.04 eV lower with no O–O or metal–metal bond. A wider search can still find lower ones. A sputtered or ALD film isn't made so, and its structure may differ.", "known_errors": "A random sample of defects was repeated, across some tens of amorphous oxides of In or Sn with various other cations. At the same structures, 34 r²SCAN levels differed in VASP by 0.03 eV, and 70 formation energies by 0.05 (root mean squares; 2 and 4% of the gap). From each method's conduction edge, 136 levels lay on average 0.53 eV higher in r²SCAN than in the RPA with G₀W₀'s edge, and 0.38 higher in HSE06 (20 and 14% of G₀W₀'s gap). DD-PBE0's and HISS's differed from the RPA's by 2 and 4% of it (root mean squares), though their gaps are 19 and 23% wider. None of those was a one-electron level, or that of a hydroxyl's own search. At 16 sites in ten oxides with other cations than In, Ga and Zn, about 50% more starts were added to r²SCAN's search for a hydroxyl at −1. Fourteen kept their energy within 0.05 eV. One came out 0.09 eV higher, and one 0.74 lower, which lowers its level by about a third of r²SCAN's gap. The following tests are of the same methods in amorphous In–Ga–Zn oxides. At 34 sites r²SCAN's search was repeated with twice the effort and another seed. Of their 60 forms, 49 kept their energy within 0.05 eV. Seven came out lower, by up to 0.4 eV (about 30% of r²SCAN's gap), and four higher, by up to 0.75. Forms in five compositions were relaxed again in cells eight times as large, in r²SCAN at the lower cutoff and with no new search. Some bare vacancies then gave their electrons to the band, and fell by 0.4 to 1.5 eV (30% of r²SCAN's gap or more), so the small cell can hold forms that a film wouldn't. They were all three neutral ones whose filled level lay within 0.3 eV of the conduction edge, three of 13 from there to 0.7, and seven of nine at +1 within 0.6, but none of 13 deeper forms. With electrons kept at the defect, 39 levels moved by 0.05 eV (root mean square; 4% of that gap), and 81 formation energies by 0.06, but 20 others, in which more than five atoms move over 0.5 Å, by 0.18 (15%). Those tests were made before the hydroxyl was searched at −1. With about twice the starts its energy stayed within 0.05 eV at 17 of 24 sites, fell at six, by up to 0.3 eV (about 25% of r²SCAN's gap), and rose at one, by 0.4. A site then also starts from the whole cell's other minima, which lowered about one in eight, by a median of 0.3 eV and up to 1.2. Others may be missed by as much. In cells eight times as large, 20 forms with two electrons trapped beside one H were relaxed again too. Five of the nine whose filled level lay over r²SCAN's conduction edge or within 0.3 eV of it gave them to the band, but none of 11 deeper ones. With their electrons kept, their levels moved by 0.05 eV (root mean square; 3% of r²SCAN's gap). With the hydroxyl, 13 r²SCAN levels differed in VASP by 0.02 eV (2% of the gap), and 11 lay on average 0.57 eV over the RPA's, HSE06's 0.36 over, DD-PBE0's 0.04 under and HISS's 0.06 over (19, 12, 1 and 2% of G₀W₀'s gap). The correction for images puts its whole charge at the H, which by a model of two point charges lowers its level by about 0.02 eV.", "lab_check": "Nothing that this method gives for defects in this film has been checked against measurements. Against six measured amorphous oxides with Sn or Mg, HSE06's gaps were on average 31% too narrow, and HISS's and DD-PBE0's 12 and 15% off (root mean squares). What follows is of the same method in oxides of In, Ga and Zn alone. We found no measured thermodynamic level or formation energy of this defect in an amorphous film, so those and their trends with composition are unchecked. r²SCAN and HSE06 make H a shallow donor in crystalline ZnO, In₂O₃ and β-Ga₂O₃, as H or muonium is observed to be, while DD-PBE0 and HISS put its (+1/−1) level 0.3 eV under β-Ga₂O₃'s conduction edge. In dense amorphous InGaZnO₄ each method makes the lowest H⁺ stabler than the lowest H⁻ up to the conduction edge, in all eight cells, and in HSE06 no neutral atom was stable at any of 58 sites, as measured carriers and muons imply. A hydroxyl beside two trapped electrons, which was searched after that check, is stabler than the cell's lowest H⁺ at the edge in one of them in DD-PBE0 and HISS, and in none in r²SCAN or HSE06. With no bar set, H⁻'s filled level there (at the 50 or so sites where it stood out from the valence band) was on average 27% shallower in HSE06 than a measured state that grows with H but may be OH's, and 3 to 6% deeper in HISS and DD-PBE0. Five of hydrogen's harmonic wavenumbers in crystalline ZnO and In₂O₃ were 5.3% from measured ones in r²SCAN (root mean square, with the stretches' anharmonicity taken out), which just misses our bar of 5%. HSE06's gap of amorphous InGaZnO₄ is 21% under measured ones, and DD-PBE0's and HISS's are 8 to 9% over.", "cell": {"atoms": "In54 Sn6 O93", "side_Å": 12.59, "film's_density_g/cm³": 6.94}, "site": "cell 2, site 109, an O that was chosen at random, apart from its cell's others", "cell's_gap_eV": {"r²SCAN": 0.86, "HSE06": 1.76, "DD-PBE0": 2.37, "HISS": 2.68, "HSE06, relaxed": 1.83}, "calculated_static_permittivity_in_the_correction": 17.5, "charges": [{"charge": "+1", "starting_structures": "55, of which 11 went to another place or bonding", "hydrogen_is": "a hydroxyl", "hydrogen": [{"nearest_O_Å": 1.031, "next_O_Å": 1.49, "between_those_O_Å": 2.52, "nearest_O's_metals": "Sn at 2.10 Å (6 O), In at 2.15 Å (5 O), In at 2.52 Å (6 O)", "Bader_charge_e": 0.63}], "from_the_chosen_site_Å": 2.91, "film's_change": {"furthest_move": "O by 0.32 Å"}, "atoms_within_3.5_Å_xyz": "H 0.00 0.00 0.00; O 0.33 -0.85 -0.48; O -0.34 1.23 0.76; Sn -1.53 -1.61 -1.08; In 1.44 2.08 0.23; O -2.59 -0.14 0.00; In 1.83 -1.63 0.86; O 2.84 0.38 0.33; O -1.28 -0.21 -2.58; In -2.04 2.13 -0.01; In -0.20 0.68 2.88; O 1.80 1.42 -1.94; In 0.76 -0.29 -2.90; O 1.00 -1.14 2.74; O -1.85 -2.85 0.42", "H's_wavenumbers_cm⁻¹": [2440, 1362, 1137], "formation_energy_eV": {"r²SCAN": -1.39, "HSE06": -1.28, "DD-PBE0": -1.01, "HISS": -0.89, "HSE06, relaxed": -1.25}, "of_which_the_images'_correction_in_r²SCAN_eV": 0.09, "a_lower_form_one_hop_away": {"hop": "the proton moves to another O", "barrier_in_r²SCAN_eV": 0.25, "formation_energy_eV": {"r²SCAN": -1.54, "HSE06": -1.36, "DD-PBE0": -1.09, "HISS": -0.91, "HSE06, relaxed": -1.33}}, "to_add_for_a_free_energy_eV": {"for its H, against 0.05 bar of H₂": {"100 °C": 0.42, "250 °C": 0.55}}}, {"charge": "0", "searched_without": "any start from the hydroxyl beside trapped electrons, which with one electron may be a form too, and the lowest", "starting_structures": "2, of which 1 trapped their charge elsewhere in the film and 1 gave electrons to the conduction band", "no_form": "r²SCAN found none here, and the hybrids weren't tried."}, {"charge": "−1", "searched_as": "H⁻ on metal", "starting_structures": "45, of which 7 went to another place or bonding and 19 gave electrons to the conduction band", "hydrogen_is": "H on metal", "hydrogen": [{"nearest_O_Å": 2.359, "its_metals": "In at 1.71 Å (6 O)", "Bader_charge_e": -0.32}], "from_the_chosen_site_Å": 3.56, "film's_change": {"furthest_move": "O by 0.69 Å", "move_over_0.5_Å": "1 O"}, "atoms_within_3.5_Å_xyz": "H 0.00 0.00 0.00; In 0.19 1.62 0.51; O 2.04 -1.12 0.41; O -1.80 -0.95 -1.20; O 0.30 0.66 2.68; O -1.15 2.25 -1.27; In 1.14 -1.31 2.25; O -2.36 1.39 1.15; O -0.63 -2.30 1.80; Sn -1.95 -2.46 0.15; In -2.84 0.97 -0.96; O 2.51 1.52 1.31; Sn 1.65 -2.78 -0.66; In -1.83 0.29 2.76; O 1.12 -1.97 -2.50; O 1.46 2.96 -0.72; In -0.81 -1.32 -3.01", "H's_wavenumbers_cm⁻¹": [1813, 712, 427], "highest_filled_Kohn–Sham_level_with_over_8%_on_H,_where_near_or_over_the_valence_edge_eV": {"r²SCAN": -0.43, "HSE06": -1.21, "DD-PBE0": -1.82, "HISS": -2.03}, "formation_energy_eV": {"r²SCAN": 1.97, "HSE06": 1.82, "DD-PBE0": 1.54, "HISS": 1.35}, "of_which_the_images'_correction_in_r²SCAN_eV": 0.08, "to_add_for_a_free_energy_eV": {"for its H, against 0.05 bar of H₂": {"100 °C": 0.29, "250 °C": 0.41}}}, {"charge": "−1", "searched_as": "a hydroxyl beside two trapped electrons", "starting_structures": "108, of which 6 went to another place or bonding, 85 gave electrons to the conduction band and 2 trapped their charge elsewhere in the film", "hydrogen_is": "a hydroxyl", "hydrogen": [{"nearest_O_Å": 0.972, "next_O_Å": 1.96, "between_those_O_Å": 2.75, "nearest_O's_metals": "In at 2.14 Å (6 O), In at 2.21 Å (6 O)", "Bader_charge_e": 0.6}], "trapped_electrons": {"of_the_highest_filled_level": "Sn with 4 O has 17% (and gains 0.70 e), In with 4 O has 13% (and gains 0.38 e)", "closest_of_those_metals": "Sn–In at 2.82 Å, against 3.16 in the perfect film"}, "from_the_chosen_site_Å": 2.39, "film's_change": {"furthest_move": "O by 1.16 Å", "move_over_0.5_Å": "2 O", "bonds_broken": "1 In–O and 1 Sn–O", "bonds_made": "1 In–O"}, "atoms_within_3.5_Å_xyz": "H 0.00 0.00 0.00; O 0.35 0.30 0.85; O -0.08 -1.69 -0.99; O -0.87 0.84 -2.02; O 2.07 0.83 -1.20; Sn 0.40 -2.45 0.89; In -0.76 1.81 1.90; In 2.55 0.57 0.98; In -2.02 -1.16 -1.57; In 0.67 2.43 -1.29; In 1.80 -1.21 -1.88; O -2.75 -0.75 0.39; O 2.34 -2.00 0.29; O -2.14 2.23 0.33; O 0.39 3.24 0.63", "H's_wavenumbers_cm⁻¹": [3587, 932, 690], "trapped_electrons'_Kohn–Sham_level_eV": {"r²SCAN": -0.09, "HSE06": -0.65, "DD-PBE0": -1.24, "HISS": -1.24, "HSE06, relaxed": -0.78}, "formation_energy_eV": {"r²SCAN": 1.15, "HSE06": 0.88, "DD-PBE0": 0.6, "HISS": 0.47, "HSE06, relaxed": 0.83}, "of_which_the_images'_correction_in_r²SCAN_eV": 0.08, "to_add_for_a_free_energy_eV": {"for its H, against 0.05 bar of H₂": {"100 °C": 0.44}}, "relaxed_at_+1,_in_r²SCAN_at_the_lower_cutoff": {"over_the_form_given_at_+1_eV": 0.3, "film's_furthest_atom_from_its_first_place_Å": 0.73}}], "level_(+1/−1)_from_the_conduction_edge_eV": {"r²SCAN": 1.27, "HSE06": 1.08, "DD-PBE0": 0.81, "HISS": 0.68, "HSE06, relaxed": 1.04}, "that_level_with_each_form_at_−1_eV": {"searched as H⁻ on metal": {"r²SCAN": 1.68, "HSE06": 1.55, "DD-PBE0": 1.28, "HISS": 1.12}, "searched as a hydroxyl beside two trapped electrons": {"r²SCAN": 1.27, "HSE06": 1.08, "DD-PBE0": 0.81, "HISS": 0.68, "HSE06, relaxed": 1.04}}, "that_level_with_the_lower_forms_one_hop_away_eV": {"r²SCAN": 1.34, "HSE06": 1.12, "DD-PBE0": 0.85, "HISS": 0.69, "HSE06, relaxed": 1.08}, "stable_charge_at_the_conduction_edge,_before_any_hop": {"r²SCAN": "+1", "HSE06": "+1", "DD-PBE0": "+1", "HISS": "+1", "HSE06, relaxed": "+1"}, "those_methods_agree_on_it": true, "repeats": [{"method": "Exact exchange with RPA correlation in our DFT code, on r²SCAN's orbitals, with a screening cutoff of 200 eV and at the same k-point and structures. The program warns of so coarse a mesh, but in one InGaZnO₄ cell a 2×2×2 one moved a level and two barriers by under 0.01 eV (about 1% of a barrier). The gap and the edge are G₀W₀'s, on r²SCAN, with a 2×2×2 mesh and a screening cutoff of 100 eV, and the images' correction is r²SCAN's.", "cell's_gap_eV": 1.88, "level_(+1/−1)_with_the_first_form_at_−1,_from_the_conduction_edge_eV": 1.15}], "notes": ["In the first form at −1, relaxing in HSE06 led to another structure, with a move of 0.6 Å, so that has no value.", "In the first form at −1, it settled outside the places or the bonding that were searched, and the values are for where it went.", "In the second form at −1, in r²SCAN, the highest filled level lies over the conduction edge or within 0.3 eV of it, so in a larger cell the band may take its electrons."], "note_on_the_runs": "A run of rough relaxations has up to four, with the time of all and the steps of the longest.", "run_times": ["rough r²SCAN relaxations of a search, in our DFT code, 62 runs (153 to 154 atoms): 68 to 2,789 s each on 4 vCPUs (AMD EPYC, Intel Xeon).", "relaxations with a learned potential, and not DFT, 2 runs (154 atoms): 7 to 10 s each on one shared H100.", "r²SCAN relaxation and single point, in our DFT code, 4 runs (153 to 154 atoms): 169 to 313 s each on 8 vCPUs (AMD EPYC, Intel Xeon).", "single points in HSE06, DD-PBE0, HISS, with the search for lower states, in our DFT code, 4 runs (153 to 154 atoms): 35 to 60 s each on one H100.", "HSE06 relaxation and single point, in our DFT code, 4 runs (153 to 154 atoms): 21 to 30 s each on one H100.", "r²SCAN force constants by finite differences, in our DFT code, 3 runs (154 atoms): 174 to 614 s each on 8 vCPUs (AMD EPYC, Intel Xeon).", "the molecule H₂ in each method, in our DFT code (2 atoms): 97 s on 8 vCPUs (AMD EPYC).", "single point with r²SCAN, then GW, in our DFT code (153 atoms): 37 s on one H100.", "single point with r²SCAN, then the RPA, in our DFT code, 2 runs (154 atoms): 81 to 83 s each on one H100.", "single points in r²SCAN, HSE06, DD-PBE0, HISS, with the search for lower states, in our DFT code (153 atoms): 121 s on one H100.", "single points in HSE06, with the search for lower states, in our DFT code (153 atoms): 32 s on one H100."]}